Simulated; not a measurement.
{"formula": "MoCr2MnB4", "space_group": "Pmm2", "property": "plasma frequency and Fermi velocity", "method": {"name": "r²SCAN", "program": "The DFT code and BoltzTraP2 26.3.1", "known_error": "In our tests on 28 metals, its plasma frequencies missed the measured ones by 13% in the median and were mostly too high, most of all in the magnets Fe and FeSn, at 1.7 and 2.6 times the measured."}, "notes": ["BoltzTraP2 interpolated the bands from 624 irreducible k-points. The sums over the Fermi surface are at 300 K, without spin–orbit coupling. The plasma frequency is Drude's, unscreened. All electrons are taken to have one mean free path λ, which isn't calculated. Correlations that make electrons heavier are left out.", "These are the figures of the magnetic order that is given, and can change much with that order.", "The remaining notes are on the crystal's structure and ground state.", "r²SCAN puts the magnetic metals Cr, Fe and Co too low in energy beside many of their compounds, so one that has been made can seem unstable, most of all where that element is among its competing phases.", "r²SCAN can give a metal moments that are too large, or that the real one lacks, and can choose the wrong order."], "values": {"plasma_frequency_eV": 2.34, "rms_fermi_velocity_1e5_m_per_s": 1.96, "resistivity_times_mean_free_path_1e-16_ohm_m2": 19.1, "lowest_plasma_frequency_eV": 1.78, "highest_plasma_frequency_eV": 2.71, "resistivity_times_mean_free_path_along_best_axis_1e-16_ohm_m2": 14.9, "resistivity_times_mean_free_path_along_worst_axis_1e-16_ohm_m2": 32.3}, "structure": {"cell": {"a": 2.962, "b": 3.008, "c": 8.006}, "sites": [["Mo", "1a", 0, 0, 0], ["Cr", "1b", 0, 0.5, 0.4976], ["Cr", "1c", 0.5, 0, 0.7027], ["Mn", "1d", 0.5, 0.5, 0.2201], ["B", "1a", 0, 0, 0.2964], ["B", "1b", 0, 0.5, 0.7779], ["B", "1c", 0.5, 0, 0.4227], ["B", "1d", 0.5, 0.5, 0.9048]], "relaxed_in": "r²SCAN", "starting_structure": "a calculated one, made by putting other elements into a structure from the Materials Project or the Crystallography Open Database and relaxing it with the learned potential PET-OMat"}, "ground_state": {"method": "r²SCAN", "program": "dft", "energy_above_hull_meV_per_atom": 35, "magnetic_order": "antiferromagnetic"}, "notes_on_the_results": {"notes": ["The plasma frequency is 2.71 eV along a, 2.44 along b and 1.78 along c, with a root mean square of 2.34. On their own k-mesh, these sums have 0.48 states per eV and atom at the Fermi level.", "The resistivity times λ is 14.9 × 10⁻¹⁶ Ω m² along a, 17.0 along b and 32.3 along c, with a harmonic mean of 19.1."]}, "run_times": {"this_property": ["r²SCAN single point with band energies, 5 runs (16 atoms, 630 k-points, spin-polarised): from 38 s (bands at 105 k-points) to 65 s (bands at 624 k-points) on 16 vCPUs (AMD EPYC), summing to 4.6 min.", "BoltzTraP2, band interpolation and Boltzmann transport, 3 runs (16 atoms): from 6 s (20 bands, 105 irreducible k-points) to 8 s (18 bands, 624 irreducible k-points) on 4 vCPUs, summing to 22 s.", "Together these used 75 vCPU-minutes."]}}